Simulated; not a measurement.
{"material": "amorphous Ti₀.₉Sc₀.₁O₁.₉₅ on GaAs", "family": "amorphous insulators on silicon, germanium and other cubic channels", "design": {"channel": "GaAs", "host": "Ti", "guest": "Sc", "share": 0.1, "nitrogen": 0}, "what": "one cell of amorphous Ti₀.₉Sc₀.₁O₁.₉₅", "formula": "Sc4Ti32O70", "method": "Quenched from the melt with the learned potential PET-MAD, which also gave the vibrations, and relaxed with its cell in r²SCAN (our DFT code). The gap with vibrations is from one snapshot, so its difference from the gap at rest is noisy. A gap is at Γ. It passes over one filled level for every 20 anions, and up to as many empty ones that are spread over fewer than ten atoms. The number of empty levels that are passed over is 0 in r²SCAN, 0 in HSE06, and in dielectric-dependent PBE0 0 at rest and 1 in the snapshot. So those four gaps may not all end on the same level. With no empty level passed over in each, and the same filled ones, the gaps would be 3.36, 4.58, 5.11 and 4.91 eV. Our DFT code is version 0.2.0, and VASP is version 6.6.1, in our patched build r10. PET-MAD gives forces in two ways, as the gradient of its energy and by a quicker direct prediction, which needn't agree with it. This cell was quenched with the gradient, and the glasses in the method's own check against measurements with the direct forces. The optical permittivity is from r²SCAN in VASP.", "check_against_measurements": {"summary": "This method failed its check, against internal photoemission from one group on 12 channels and photoemission from seven groups on silicon. Between channels, a change in the insulator's conduction edge over the channel's valence edge was 0.68 eV off (root mean square), where 0.5 was allowed and predicting no change gives 0.70. A change of insulator was 0.69 eV off for electrons, against 0.64, and 0.87 for holes, against 0.92. Without silica, both were about twice as far off as predicting no change. Against internal photoemission, the conduction edges of insulators other than silica lay 0.5 eV too low on silicon, on average, and 0.5 eV too high on germanium. Barriers for holes were 0.7 eV too high on average, and Al₂O₃'s and HfO₂'s on silicon 0.9 to 2.3 eV too high. Nine of the alloy channels weren't compared, SiGe among them. The channel's gap, which the barrier for electrons subtracts, is unchecked, as are the density, the permittivity and the bonds.", "properties": {}}, "caveats": ["By our own rule, a cell is partly crystallised if its cations' strongest Bragg peak is over half a perfect crystal's. Glassy ones have 0.15 to 0.4 of it, and some lie between.", "The hybrid's gaps of these glasses can miss those of real films by about 2 eV either way. Silica's is 9.9 eV against a measured 8.9 (Afanas'ev and Stesmans, 2000)."], "quench_ps": 14.1, "partly_crystallised": false, "density_g_cm3": 3.28, "optical_permittivity_zz": 4.433, "gap_ev": {"r2scan": 3.359, "hse06": 4.578, "dielectric_dependent_pbe0": 5.108, "dielectric_dependent_pbe0_with_vibrations": 4.92}, "cations": {"Sc": {"anions_around": 6.0, "median_bond_angstrom": 2.112}, "Ti": {"anions_around": 5.188, "median_bond_angstrom": 1.913}}, "largest_force_left_ev_angstrom": 0.045, "structure_from_learned_potential": {"lattice_angstrom": [[11.343, 0.0, 0.0], [0.0, 11.343, 0.0], [0.0, 0.0, 11.343]], "sites_fractional": [["O", 0.4706, 0.172, 0.8916], ["Ti", 0.3471, 0.1565, 0.9842], ["O", 0.41, 0.7967, 0.1571], ["O", 0.8392, 0.4132, 0.436], ["Ti", 0.1809, 0.438, 0.9926], ["Ti", 0.3867, 0.184, 0.3107], ["Ti", 0.7918, 0.8214, 0.1903], ["Ti", 0.7279, 0.3959, 0.556], ["Ti", 0.9406, 0.4701, 0.3267], ["Ti", 0.7546, 0.1194, 0.1218], ["O", 0.6549, 0.7054, 0.7873], ["O", 0.1737, 0.8378, 0.0089], ["O", 0.8453, 0.0356, 0.7], ["O", 0.384, 0.1886, 0.4789], ["O", 0.9577, 0.2174, 0.5617], ["O", 0.737, 0.7074, 0.0783], ["O", 0.4094, 0.0025, 0.0204], ["Ti", 0.0721, 0.1464, 0.9178], ["O", 0.8532, 0.8553, 0.8955], ["O", 0.4546, 0.7948, 0.4224], ["O", 0.3117, 0.3359, 0.9891], ["O", 0.218, 0.6994, 0.2025], ["O", 0.6904, 0.8002, 0.4818], ["Ti", 0.5, 0.7939, 0.8016], ["O", 0.4833, 0.9488, 0.7754], ["O", 0.5835, 0.371, 0.517], ["O", 0.7395, 0.3115, 0.7107], ["O", 0.5751, 0.0253, 0.4958], ["O", 0.8425, 0.9568, 0.1248], ["O", 0.491, 0.2063, 0.6689], ["O", 0.3312, 0.5723, 0.6709], ["O", 0.7226, 0.5604, 0.594], ["Ti", 0.2811, 0.7419, 0.0512], ["Ti", 0.1682, 0.8907, 0.556], ["Ti", 0.7433, 0.7483, 0.9175], ["O", 0.2712, 0.7838, 0.6139], ["O", 0.2477, 0.0992, 0.2956], ["O", 0.1023, 0.3904, 0.4368], ["O", 0.0274, 0.8215, 0.4738], ["Ti", 0.8618, 0.1941, 0.6933], ["O", 0.5147, 0.7303, 0.6363], ["Ti", 0.8862, 0.6023, 0.0713], ["O", 0.0781, 0.3025, 0.993], ["O", 0.8664, 0.783, 0.3279], ["O", 0.5908, 0.8467, 0.9363], ["O", 0.8535, 0.5546, 0.224], ["O", 0.3451, 0.347, 0.3075], ["Ti", 0.5679, 0.1973, 0.4917], ["Sc", 0.0585, 0.7617, 0.2997], ["O", 0.5093, 0.4535, 0.119], ["Ti", 0.9338, 0.3422, 0.0666], ["Ti", 0.3736, 0.3737, 0.1445], ["Ti", 0.9287, 0.9164, 0.7573], ["O", 0.7752, 0.1414, 0.2758], ["O", 0.6428, 0.868, 0.2467], ["Ti", 0.5745, 0.9001, 0.4049], ["Ti", 0.3755, 0.6779, 0.5622], ["O", 0.8411, 0.7921, 0.6469], ["Ti", 0.505, 0.9361, 0.1496], ["O", 0.2224, 0.8447, 0.3847], ["O", 0.251, 0.596, 0.9804], ["Ti", 0.3241, 0.1639, 0.6226], ["Ti", 0.3293, 0.7589, 0.3133], ["O", 0.9914, 0.4449, 0.6665], ["O", 0.7959, 0.436, 0.0382], ["O", 0.6255, 0.025, 0.0682], ["Ti", 0.6898, 0.7077, 0.6232], ["Ti", 0.8663, 0.8438, 0.4838], ["O", 0.3209, 0.616, 0.4095], ["O", 0.0043, 0.1474, 0.3394], ["Sc", 0.2142, 0.4859, 0.3366], ["O", 0.096, 0.0872, 0.075], ["O", 0.0635, 0.9229, 0.225], ["Ti", 0.2447, 0.6193, 0.8066], ["Ti", 0.5555, 0.0179, 0.9076], ["O", 0.0109, 0.9995, 0.8831], ["Sc", 0.013, 0.9111, 0.0451], ["Ti", 0.0716, 0.3374, 0.5825], ["Ti", 0.104, 0.0752, 0.2389], ["O", 0.2466, 0.0291, 0.5849], ["O", 0.9572, 0.7429, 0.1182], ["O", 0.168, 0.4693, 0.831], ["O", 0.3944, 0.2066, 0.1407], ["Ti", 0.5952, 0.2474, 0.7885], ["O", 0.6711, 0.1142, 0.8397], ["O", 0.8515, 0.6229, 0.9], ["Ti", 0.6368, 0.3897, 0.0377], ["O", 0.3677, 0.7363, 0.87], ["O", 0.6544, 0.2482, 0.0937], ["O", 0.7381, 0.2101, 0.5146], ["O", 0.5874, 0.3744, 0.8862], ["Sc", 0.9966, 0.5422, 0.8124], ["O", 0.973, 0.3529, 0.2169], ["O", 0.971, 0.2193, 0.8011], ["O", 0.0594, 0.5837, 0.3362], ["O", 0.8765, 0.1927, 0.041], ["O", 0.2257, 0.1375, 0.8756], ["O", 0.4639, 0.0001, 0.2825], ["O", 0.2284, 0.4569, 0.1577], ["Ti", 0.8609, 0.1469, 0.412], ["O", 0.1031, 0.6769, 0.7822], ["O", 0.2132, 0.2745, 0.6382], ["O", 0.0114, 0.506, 0.0121], ["O", 0.0629, 0.9078, 0.6753], ["O", 0.8489, 0.9962, 0.4594], ["O", 0.5489, 0.2081, 0.3386]]}, "structure_after_r2scan": {"lattice_angstrom": [[11.169, -0.011, 0.227], [-0.011, 11.41, -0.375], [0.227, -0.375, 11.266]], "sites_fractional": [["O", 0.4823, 0.1639, 0.8919], ["Ti", 0.3442, 0.1467, 0.9776], ["O", 0.4179, 0.7956, 0.1516], ["O", 0.8385, 0.372, 0.4261], ["Ti", 0.1901, 0.4367, 0.9881], ["Ti", 0.3785, 0.1827, 0.309], ["Ti", 0.8004, 0.8348, 0.2005], ["Ti", 0.7282, 0.3873, 0.5625], ["Ti", 0.9376, 0.4735, 0.3376], ["Ti", 0.7632, 0.1202, 0.1151], ["O", 0.6662, 0.6903, 0.7823], ["O", 0.1843, 0.8343, 0.0054], ["O", 0.8705, 0.006, 0.6659], ["O", 0.3654, 0.2011, 0.4823], ["O", 0.9339, 0.214, 0.5701], ["O", 0.7385, 0.7142, 0.0927], ["O", 0.4186, 0.999, 0.0056], ["Ti", 0.0657, 0.139, 0.9247], ["O", 0.8487, 0.8439, 0.8915], ["O", 0.4642, 0.7979, 0.4108], ["O", 0.3177, 0.3308, 0.9833], ["O", 0.2192, 0.7033, 0.1981], ["O", 0.6935, 0.8202, 0.5016], ["Ti", 0.5111, 0.78, 0.7979], ["O", 0.5147, 0.9343, 0.7663], ["O", 0.5763, 0.3808, 0.5367], ["O", 0.7379, 0.3146, 0.714], ["O", 0.5491, 0.0378, 0.4909], ["O", 0.8532, 0.9643, 0.1297], ["O", 0.4722, 0.2187, 0.676], ["O", 0.3243, 0.5682, 0.6527], ["O", 0.7457, 0.5571, 0.5671], ["Ti", 0.2887, 0.7381, 0.0492], ["Ti", 0.1764, 0.8931, 0.5611], ["Ti", 0.7399, 0.7398, 0.9247], ["O", 0.291, 0.7898, 0.6044], ["O", 0.2376, 0.0976, 0.3158], ["O", 0.0865, 0.3989, 0.4403], ["O", 0.0256, 0.8697, 0.4785], ["Ti", 0.8439, 0.1702, 0.7074], ["O", 0.5273, 0.7117, 0.6291], ["Ti", 0.8815, 0.6039, 0.0848], ["O", 0.0812, 0.3041, 0.9843], ["O", 0.8685, 0.8002, 0.3395], ["O", 0.5875, 0.8321, 0.941], ["O", 0.8509, 0.5563, 0.239], ["O", 0.3307, 0.3469, 0.3082], ["Ti", 0.5469, 0.211, 0.495], ["Sc", 0.0594, 0.7712, 0.3082], ["O", 0.5095, 0.4447, 0.1343], ["Ti", 0.9407, 0.3479, 0.071], ["Ti", 0.3675, 0.3684, 0.1466], ["Ti", 0.9373, 0.8966, 0.7544], ["O", 0.7656, 0.1665, 0.2662], ["O", 0.6456, 0.8878, 0.2516], ["Ti", 0.5861, 0.9041, 0.4149], ["Ti", 0.3844, 0.6722, 0.553], ["O", 0.8542, 0.7823, 0.6435], ["Ti", 0.5115, 0.9362, 0.1359], ["O", 0.2246, 0.8389, 0.3891], ["O", 0.2651, 0.5887, 0.9763], ["Ti", 0.307, 0.1785, 0.6288], ["Ti", 0.337, 0.7548, 0.3087], ["O", 0.9709, 0.4423, 0.6735], ["O", 0.7976, 0.4333, 0.0484], ["O", 0.6419, 0.0173, 0.0503], ["Ti", 0.707, 0.7004, 0.6176], ["Ti", 0.8611, 0.8854, 0.4959], ["O", 0.3278, 0.6151, 0.3969], ["O", 0.9958, 0.1608, 0.3378], ["Sc", 0.2072, 0.487, 0.3403], ["O", 0.1089, 0.0872, 0.0757], ["O", 0.0687, 0.9256, 0.2263], ["Ti", 0.2482, 0.6087, 0.8013], ["Ti", 0.5682, 0.0183, 0.8971], ["O", 0.0063, 0.9917, 0.8898], ["Sc", 0.0244, 0.9064, 0.0471], ["Ti", 0.0484, 0.3348, 0.5794], ["Ti", 0.1025, 0.0789, 0.2431], ["O", 0.2395, 0.0358, 0.5974], ["O", 0.9593, 0.7452, 0.1262], ["O", 0.1713, 0.4618, 0.8268], ["O", 0.3725, 0.2006, 0.1373], ["Ti", 0.591, 0.2536, 0.7849], ["O", 0.6866, 0.1199, 0.81], ["O", 0.8482, 0.6121, 0.9135], ["Ti", 0.6378, 0.3845, 0.0425], ["O", 0.3716, 0.7285, 0.8591], ["O", 0.6551, 0.2396, 0.0748], ["O", 0.7125, 0.2091, 0.5187], ["O", 0.5823, 0.3785, 0.8921], ["Sc", 0.9968, 0.535, 0.8242], ["O", 0.9906, 0.3668, 0.219], ["O", 0.9537, 0.1995, 0.8086], ["O", 0.055, 0.5937, 0.3486], ["O", 0.8938, 0.1914, 0.0432], ["O", 0.2246, 0.1316, 0.8687], ["O", 0.4526, 0.0215, 0.2531], ["O", 0.229, 0.4608, 0.157], ["Ti", 0.8456, 0.1745, 0.4061], ["O", 0.1043, 0.6676, 0.7927], ["O", 0.1862, 0.2801, 0.6431], ["O", 0.0142, 0.5073, 0.0184], ["O", 0.0848, 0.874, 0.696], ["O", 0.8186, 0.0177, 0.4336], ["O", 0.5372, 0.2211, 0.34]]}, "run_times": ["r²SCAN and HSE06 on the channel's crystal in our DFT code (8 atoms): 46 s on 16 vCPUs (Intel Xeon).", "melt and quench of the insulator on the channel with PET-MAD, 10 runs (230 atoms): 1,142 to 4,284 s each on 16 vCPUs (AMD EPYC).", "r²SCAN relaxation of the stack in our DFT code, 10 runs (230 atoms): 232 to 884 s each on 16 vCPUs (AMD EPYC, Intel Xeon).", "melt, quench and vibrations of the glass with PET-MAD, on its energy's gradient, 6 runs (106 atoms): 3,785 to 3,989 s each on 4 vCPUs (AMD EPYC).", "r²SCAN relaxation of the glass in our DFT code, 6 runs (106 atoms): 157 to 917 s each on 16 vCPUs (AMD EPYC, Intel Xeon).", "levels of the glass in our DFT code, once with HSE06 and twice with dielectric-dependent PBE0, 6 runs (106 atoms): 268 to 999 s each on 16 vCPUs (AMD EPYC, Intel Xeon)."]}